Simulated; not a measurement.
{"property": "adsorption energy", "adsorbate": "WOCl4", "adsorbate_name": "tetrachlorooxotungsten", "adsorbate_formula": "Cl4OW", "surface": "bare CoSi₂(111), ending in a Si–Co–Si trilayer", "series": ["Adsorption of compounds of W on bare CoSi₂(111), ending in a Si–Co–Si trilayer, changing the ligands", "Adsorption of WOCl4 on bare silicides and aluminides, changing the compound"], "definition": "The energy of the slab with one adsorbate, less those of the relaxed clean slab and the free adsorbate, so that a negative one means binding. It has no zero-point, thermal or spin–orbit term.", "method": "Plane-wave PAW DFT, with a dipole correction and Gaussian smearing of 0.2 eV, extrapolated to none. r²SCAN+rVV10 relaxed the slabs at a cutoff of 570 eV with a shifted 3×3 mesh. rev-vdW-DF2 and vdW-DF2 each relaxed the lowest structure and its references again, with no search of its own (so a looser form may be lower in it) and with the slab scaled to its own lattice, at 510 eV (570 for vdW-DF2). The free adsorbate is in a box, at Γ with 0.01 eV of smearing. The DFT code's cutoffs are the middle of a smooth edge, and its single points have its search for lower electronic states. The slab's runs have no spin, and that with the adsorbate was tested for a magnetic state.", "slab": "The slab was cut from the bulk crystal, with 3 Si–Co–Si trilayers. The lowest is held at the bulk's places. Its cell has 54 Si and 27 Co, and one adsorbate on one side, which is 0.91 per nm².", "search": "The learned potential PET-MAD with D3 and another learned potential proposed poses from 208 starts and 48 further moves. DFT took a few steps in 13 trials, and went on to relax 6. The search was for the whole molecule, and didn't look for its reactions, whose products may lie much lower. Starts were put in contact, so a barrier may lie between the gas and a structure here.", "known_errors": "This sort of face wasn't checked against measurements. On others r²SCAN+rVV10 mostly bound small adsorbates too strongly, with mean errors of 23% for atoms, radicals and CO on bare metals, 31% for other molecules there and 41% on bare conducting compounds. Against the RPA on its own structures, on Cu, Ru, Mo and TiN, r²SCAN+rVV10 bound molecules more strongly by 0.42 eV on average (44%, in 38 cases), and atoms and radicals by 0.45 eV (12%, in 17). rev-vdW-DF2 did so by 21% and 13%. In 70 random cases, two searches that were at least as thorough as this one differed by over 0.05 eV in five (by up to 1.2 eV, or about 50%), and in a sixth only one of them found a minimum with the molecule whole. So a lower structure is missed in a few per cent or more. In 25 cases, 1.3 to 2 times the area moved the energy by 0.02 eV on average (1%), and 0.19 at most. On ten metallic faces two more held layers moved CO's and O's energies by 0.06 eV on average (2%), and by 0.13 at most.", "doubts": ["Some of these results are doubtful; see the notes after them."], "adsorption_energy_eV": {"r²SCAN+rVV10": -2.27, "rev-vdW-DF2": -1.86, "vdW-DF2": -0.85}, "agreement": "The 3 functionals agree on the sign. They span 1.42 eV, or 63% of r²SCAN+rVV10's value.", "lower_product_from_another_start": {"about": "So in r²SCAN+rVV10 the whole adsorbate is at best metastable. The barrier to this wasn't calculated and may be high, and other products may lie lower.", "binding": "It is split into Cl2OW (bonded to the surface's Co and Si), Cl (bonded to the surface's Si) and Cl (bonded to the surface's Co and Si). Within the adsorbate 2 W–Cl bonds opened. Within the slab 2 Si–Si and 2 Co–Si bonds opened.", "energy_from_the_same_zero_eV": {"r²SCAN+rVV10": -3.91, "rev-vdW-DF2": -3.28, "vdW-DF2": null}, "why_null": {"vdW-DF2": "It didn't keep this form in that functional. It is split into ClOW (bonded to the surface's Co and Si) and 3 × Cl (bonded to the surface's Si). Within the adsorbate 3 W–Cl bonds opened. Within the slab 3 Si–Si and 2 Co–Si bonds opened."}}, "in_r²SCAN+rVV10": {"geometry": {"about": "A bond here is a distance within 0.4 Å of the sum of two covalent radii, or 0.3 Å with H.", "binding": "Its W is bonded to 1 Co and 1 Si of the surface; its O is bonded to 1 Si of the surface; 1 of its Cl is bonded to 1 Co and 1 Si of the surface; 2 of its Cl are each bonded to 1 Si of the surface.", "bonds_to_the_surface": {"adsorbate W (which had bonds to 4 Cl and 1 O) to surface Si": {"ang": [2.52], "bond_index_ICOBI": [0.68]}, "adsorbate W (which had bonds to 4 Cl and 1 O) to surface Co": {"ang": [2.72], "bond_index_ICOBI": [0.34]}, "adsorbate O (which had bonds to 1 W) to surface Si": {"ang": [1.72], "bond_index_ICOBI": [0.62]}, "adsorbate Cl (which had bonds to 1 W) to surface Co": {"ang": [2.34], "bond_index_ICOBI": [0.22]}, "adsorbate Cl (which had bonds to 1 W) to surface Si": {"ang": [2.27, 2.38, 2.41], "bond_index_ICOBI": [0.54, 0.47, 0.34]}}, "height_of_its_lowest_O_over_the_outermost_Si_ang": 1.65, "its_most_changed_bonds_free_and_adsorbed_ang": {"W–Cl": [[2.286, 2.847], [2.286, 2.485], [2.286, 2.461], [2.286, 2.303]], "W–O": [[1.672, 1.821]]}, "largest_move_in_the_slab_but_for_H_ang": {"Co": 0.3}, "shortest_distance_to_its_periodic_images_ang": 6.75}, "parts_of_the_energy_eV": {"straining_the_slab": 0.52, "straining_the_adsorbate": 4.18, "joining_the_two_in_those_shapes": -6.97}, "rVV10's_term_within_the_whole_eV": -0.7, "bader_charges_e": {"net_on_the_adsorbate's_atoms": -1.85, "at_its_closest_bonds_before_and_after": {"adsorbate W (which had bonds to 4 Cl and 1 O)": [2.61, 1.75], "adsorbate O (which had bonds to 1 W)": [-0.73, -1.26], "surface Co": [-1.02, -1.13], "adsorbate Cl (which had bonds to 1 W)": [-0.47, -0.58]}}, "dipole_of_the_free_adsorbate_debye": 0.61, "work_function_clean_and_covered_eV": [5.33, 5.4], "d_band_centre_of_the_clean_site_from_the_fermi_level_eV": {"Co": -1.28}, "vibrations": {"about": "Harmonic and unscaled. The slab is fixed but for atoms bonded to the adsorbate (unless 6.5 or more times as heavy as their partner), so some modes are partly the slab's. The zero-point change is with all of it fixed. The adsorbed list has only modes with over 12% of their kinetic energy on the adsorbate, so it may lack the Si–W, Co–W and Si–Cl stretching against the surface, in which mostly the slab's lighter atom moves. Modes against the surface are rough, and those under 100 cm⁻¹ aren't listed.", "free_per_cm": [1059, 404, 388, 385, 325, 263, 263, 227, 160, 157, 157], "adsorbed_per_cm": [697, 642, 367, 362, 350, 298, 289, 271, 268, 256, 241, 231, 219, 197, 185, 173, 167, 157, 138, 120, 106], "change_of_zero_point_energy_on_adsorption_eV": 0.0}, "other_relaxed_structures": [{"binding": "Its W is bonded to 1 Co and 1 Si of the surface; its O is bonded to 1 Si of the surface; 2 of its Cl are each bonded to 1 Co of the surface; 1 of its Cl is bonded to 1 Si of the surface.", "closest_bonds": ["adsorbate W (which had bonds to 4 Cl and 1 O) to surface Si, 2.49 Å", "adsorbate W (which had bonds to 4 Cl and 1 O) to surface Co, 2.78 Å"], "energy_from_the_same_zero_eV": -2.24}, {"binding": "Its W is bonded to 1 Co and 1 Si of the surface; its O is bonded to 1 Co and 1 Si of the surface; 1 of its Cl is bonded to 1 Co of the surface; 1 of its Cl is bonded to 1 Si of the surface.", "closest_bonds": ["adsorbate W (which had bonds to 4 Cl and 1 O) to surface Si, 2.42 Å", "adsorbate O (which had bonds to 1 W) to surface Si, 1.72 Å"], "energy_from_the_same_zero_eV": -2.08}], "structure": {"about": "In Å, from the slab's nearest atom, with z along the outward normal.", "cell_ang": [[11.259, 0.0, 0.0], [-5.629, 9.75, 0.0], [0.0, 0.0, 29.0]], "adsorbate": ["W 2.12 0.24 1.94", "O 0.35 -0.06 1.69", "Cl 1.86 2.67 2.26", "Cl 2.29 -2.23 2.16", "Cl 4.91 0.79 1.85", "Cl 2.75 0.32 4.16"], "nearest_atoms_of_the_slab": ["Si 0.00 0.00 0.00", "Si 1.90 3.26 0.07", "Co 5.66 1.13 -0.34", "Si 1.92 -3.15 0.01", "Si 3.68 -0.11 -0.01", "Co 1.94 1.09 -0.64", "Si 5.67 3.39 0.10", "Co 0.01 -2.17 -0.77", "Si 7.63 0.03 0.09", "Co 3.83 -2.16 -0.86", "Co -1.85 1.13 -0.64", "Si 1.87 -1.08 -1.44", "Si 3.81 2.18 -1.34", "Si 5.72 -0.99 -1.31", "Si 0.07 2.18 -1.34", "Co 0.05 4.34 -0.63", "Co 3.77 4.34 -0.58"]}}, "as_the_other_functionals_relaxed_it": {"rev-vdW-DF2": {"lattice_longer_by_percent": 0.8, "binding": "Its W is bonded to 1 Co and 1 Si of the surface; its O is bonded to 1 Si of the surface; 1 of its Cl is bonded to 1 Co of the surface; 1 of its Cl is bonded to 1 Si of the surface.", "bond_from_its_W_to_Si_ang": 2.53}, "vdW-DF2": {"lattice_longer_by_percent": 3.1, "binding": "Its W is bonded to 1 Co and 1 Si of the surface; its O is bonded to 1 Si of the surface; 1 of its Cl is bonded to 1 Si of the surface; 1 of its Cl is bonded to 1 Co of the surface.", "bond_from_its_W_to_Si_ang": 2.59}}, "orbital_levels_from_the_vacuum_eV": {"about": "An empty level within 1.2 eV of the vacuum is left out.", "r²SCAN+rVV10": {"free_adsorbate": {"highest_filled": -7.93, "lowest_empty": -5.57}}}, "notes_on_the_results": {"doubts": ["It counts as whole, but has 1 W–Cl bond stretched by over 18%, and so has gone part of the way to a reaction."]}, "runs_below": "They are those on the slab with its adsorbate, and any that ran out of memory. The references' had like inputs, and are left out with their warnings. The first steps were stopped after six on purpose, which the DFT code can call a failure.", "run_times": ["relaxations with a learned potential, and not DFT (87 atoms): 23 s on one shared H100.", "search for poses with the learned potential PET-MAD-S 1.6.0 and D3 (87 atoms): 841 s on 16 vCPUs (Intel Xeon).", "r²SCAN+rVV10 first steps from several poses in the DFT code, 4 runs (87 atoms): 397 to 1,912 s each on 8 vCPUs (AMD EPYC, Intel Xeon).", "r²SCAN+rVV10 relaxation, 6 runs (87 atoms): 228 to 2,154 s each on 8 vCPUs (AMD EPYC, Intel Xeon).", "r²SCAN+rVV10 forces at displaced structures, for vibrations, in the DFT code (87 atoms): 18,513 s on 8 vCPUs (Intel Xeon).", "r²SCAN+rVV10 single point (87 atoms): 1,470 s on 16 vCPUs (Intel Xeon).", "r²SCAN+rVV10 single point, 3 runs (87 atoms): 272 to 334 s each on 8 vCPUs (AMD EPYC).", "rev-vdW-DF2 relaxation, 2 runs (87 atoms): 641 to 1,181 s each on 8 vCPUs (Intel Xeon).", "rev-vdW-DF2 single point, 2 runs (87 atoms): 151 to 220 s each on 8 vCPUs (Intel Xeon).", "vdW-DF2 relaxation, 2 runs (87 atoms): 594 to 1,431 s each on 8 vCPUs (Intel Xeon).", "vdW-DF2 single point, 2 runs (87 atoms): 152 to 257 s each on 8 vCPUs (AMD EPYC, Intel Xeon)."]}